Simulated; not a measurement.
{"formula": "CsU2O6", "space_group": "Imma", "property": "Bader charges", "method": {"name": "r²SCAN+U (U = 1 eV on uranium), with Bader's analysis of the density", "program": "our DFT code", "known_error": "In our tests on over 100 crystals, our DFT code's and VASP's mean charges of an element differed by 0.01 e in the median, and by about 0.3 e at most, in perchlorates, where our DFT code's match a calculation with all the electrons."}, "notes": ["Sites are numbered by element in the order of the structure's list, and are given only where an element's atoms differ by 0.05 e or more.", "A Bader charge is not an oxidation state: in a salt it's usually smaller, and in an alloy it also counts how the atoms share the space.", "Our own script averages the atoms' charges, and gives any maximum of the density on a bond between two like atoms of a non-metal or metalloid to those atoms.", "The values leave out spin–orbit coupling.", "The remaining notes are on the crystal's structure and ground state.", "The ground state's moments on uranium are the spins alone, without the orbital moments that spin–orbit coupling brings. The real moments on uranium, and their order, may be quite different, or they may vanish.", "In our tests on UO₂, CeO₂ and CeF₃, the gap in r²SCAN+U was about 1 to 3 eV too narrow (against the measured gaps in Chen and Kaltsoyannis, J. Phys. Chem. C 126, 11426, 2022; Lukens et al., Chemical Science, 2023; and Itoh et al., Journal of Luminescence, 2009).", "With spin–orbit coupling a gap in r²SCAN+U is usually too narrow, so it needn't be nearer the real one than the gap without.", "r²SCAN+U can choose the wrong magnetic order, or give one to a crystal that really has none.", "With a U, an order of the f orbitals can distort a crystal far more than it really does."], "values": {"mean_charges_e": {"Cs": 0.93, "U": 2.97, "O": -1.14}, "charges_of_unlike_sites_e": {"U1": 3.06, "U2": 2.88}, "mean_basin_volumes_Å3": {"Cs": 41.9, "U": 14.9, "O": 17.2}}, "structure": {"cell": {"a": 7.88, "b": 7.985, "c": 11.211}, "sites": [["Cs", "4e", 0, 0.25, 0.6226], ["U", "4a", 0, 0, 0], ["U", "4c", 0.25, 0.25, 0.25], ["O", "4e", 0, 0.25, 0.318], ["O", "4e", 0, 0.25, 0.9383], ["O", "16j", 0.1863, 0.0556, 0.1228]], "relaxed_in": "r²SCAN+U (U = 1 eV on uranium)", "starting_structure": "a calculated one from the Materials Project"}, "ground_state": {"method": "r²SCAN+U", "program": "our DFT code", "energy_above_hull_meV_per_atom": 0, "magnetic_order": "antiferromagnetic"}, "notes_on_the_results": {"notes": ["The remaining notes are on the crystal's structure and ground state.", "The crystal's relaxation began in space group Fd-3m with 18 atoms in the primitive cell, and didn't keep that symmetry."]}, "run_times": {"this_property": ["Our DFT code, r²SCAN+U single point with Bader charges (18 atoms, 5×5×5 k-mesh, spin-polarised): 49 s on 16 vCPUs (AMD EPYC)."]}}